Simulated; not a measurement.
{"material": "amorphous SiO₂/largely crystalline HfO₂ with an oxide layer of 50% Ga and 50% Li", "family": "dipole layers between amorphous silica and largely crystalline hafnia", "design": {"dopant": "Li", "codopant": "Ga", "share": 50}, "added_cations_1e14_per_cm2": {"Ga": 3.63, "Li": 3.63}, "method": "Learned potentials made this structure. NEP89 quenched the two films, and PET-MAD relaxed them, and then, with every mass set to 25 u, melted the middle of the stack at 5000 K, held it at 3200 K for 4.5 ps, cooled it to 1400 K in 9 ps and then to 100 K, and relaxed it. r²SCAN at 500 eV (PAW, Γ point, dipole correction) then relaxed it for up to 12 steps, towards 0.12 eV/Å. Atoms tagged 0 stayed where the potentials put them, and those tagged 2 moved as one body. The undoped stacks' and crystalline oxides' values were calculated beforehand in the DFT code, with the same PAW files. A threshold shift is the vacuum step of a blank, which is the same stack with a layer of HfO₂, less this stack's.", "check_against_measurements": "This method missed its check: for six elements, differences between mean shifts were 0.32 V off, where 0.25 was allowed and predicting no change gives 0.44. That supports a large change's direction, and not its size. The other quantities are unchecked. No measured shift was compared for Ga. No measured shift was compared for Li.", "limits": "There is no silicon channel, gate metal or fixed charge, and the layer was put at the interface by hand. The potentials have no explicit long-range electrostatics. PET-MAD's energies favour large dipoles more than r²SCAN's do, so it probably exaggerates differences between layers. The slab's free faces can set its gap. The melt's height is fixed by an assumed volume for each oxide, which the added thickness mostly repeats.", "note": "This is one small glass. Its step scatters from glass to glass by 0.6 to 1.2 V, depending on the layer, so only the mean of many is a prediction. A state's shares are as the DFT code divides it among the atoms, and another division would give other shares.", "zero_of_the_shifts": "The blank only adds HfO₂ to HfO₂, which should shift nothing, yet its vacuum step lies 0.26 ± 0.05 V from that of the stack with no layer, for an unknown cause. So the zero of these shifts is unsure by about that much, and those from the blank were mostly more negative than the measured ones.", "threshold_shift_of_all_cells_V": {"mean": -0.603, "standard_error": 0.082, "cells": 127, "mean_from_the_stack_with_no_layer": -0.336}, "r2SCAN": {"vacuum_step_hafnia_less_silica_eV": -2.074, "slab_gap_eV": 3.205, "highest_filled_state_shares": {"O": 0.93, "Si": 0.05, "Hf": 0.0, "Ga": 0.0, "Li": 0.01}, "lowest_empty_state_shares": {"O": 0.39, "Si": 0.0, "Hf": 0.6, "Ga": 0.0, "Li": 0.0}, "threshold_shift_V": 1.34, "largest_force_left_eV_per_angstrom": 0.105, "dopants": {"Ga": {"effective_coordination_number": 4.22, "oxygen_bond_angstrom": 1.866, "share_of_its_oxygens_on_Si": 0.31, "share_of_its_oxygens_on_Hf": 0.54}, "Li": {"effective_coordination_number": 3.35, "oxygen_bond_angstrom": 1.993, "share_of_its_oxygens_on_Si": 0.5, "share_of_its_oxygens_on_Hf": 0.71}}, "Si_O_Si_bridges": 42, "oxygens_on_one_Si": 12, "O_O_bonds": 0}, "structure_from_the_learned_potentials": {"cell_angstrom": [10.5, 10.5, 28.0], "elements": "O O Si O O O O O O O Si O O O Si Si O O Si Si O O Si Si O O Si O Si Si O Si Si Si Si Si O Si Si O Si O Si O O O O O Si O O O O O O Si O O O O O O O Si O O Si O O O O O O Hf Hf Hf O O O Hf O O O O O Hf O O O Hf Hf Hf O O O Hf O O O O O Hf O O O O O O O Hf O O O O Hf O Hf O O Hf Hf O O O Hf O O O O O Hf O Hf Hf Hf Hf O Hf O O O Hf O Hf O O O O O Ga Li O Li Ga O O Ga Li Li Ga", "tags": "1010001011010010111101101000001110001111111110101111000010000010000101112211222121112211111212222121121221212212111112122111222222211112111222211111111111111111", "positions_angstrom": [[8.305, 8.719, 10.105], [10.096, 2.97, 6.145], [1.376, 9.945, 11.454], [10.276, 7.886, 8.269], [8.275, 9.634, 7.625], [0.673, 5.413, 7.387], [8.25, 4.793, 10.476], [6.567, 9.819, 5.48], [1.235, 6.35, 9.85], [0.837, 0.901, 11.954], [7.968, 6.648, 6.494], [4.704, 1.554, 13.766], [10.433, 0.871, 7.69], [6.603, 4.826, 8.486], [7.963, 0.855, 13.281], [10.237, 1.318, 6.135], [9.962, 5.608, 13.272], [9.443, 1.54, 13.43], [10.343, 9.016, 15.503], [2.419, 5.645, 10.752], [8.426, 7.992, 5.639], [3.148, 2.222, 11.21], [6.583, 2.209, 11.067], [3.906, 7.888, 8.044], [3.63, 6.655, 11.211], [9.047, 0.356, 5.511], [1.273, 0.52, 8.521], [5.052, 3.951, 6.665], [8.095, 9.594, 6.012], [8.754, 8.41, 8.577], [5.927, 3.705, 10.877], [4.949, 7.486, 10.731], [3.06, 2.754, 9.712], [2.573, 0.771, 5.981], [4.541, 2.48, 7.116], [5.128, 10.182, 6.146], [2.903, 10.015, 12.328], [0.067, 2.202, 12.426], [7.553, 8.662, 11.576], [7.927, 10.05, 12.353], [6.669, 4.929, 10.088], [5.901, 8.531, 11.568], [0.891, 4.888, 13.463], [2.905, 4.388, 9.843], [1.766, 5.212, 12.15], [2.347, 10.496, 7.417], [7.172, 2.133, 12.618], [4.578, 6.407, 7.896], [9.001, 3.414, 10.018], [10.101, 3.069, 11.151], [6.06, 6.341, 10.476], [7.883, 2.213, 10.056], [7.896, 7.128, 8.063], [5.435, 1.147, 6.827], [3.135, 2.264, 6.32], [9.962, 4.317, 7.108], [0.649, 8.635, 11.83], [4.354, 2.448, 8.722], [2.32, 7.533, 7.806], [6.473, 6.124, 6.137], [8.878, 5.3, 6.384], [1.109, 0.936, 5.3], [4.34, 8.384, 9.519], [0.96, 6.769, 8.281], [9.624, 3.639, 8.554], [4.681, 8.892, 7.031], [5.628, 5.337, 7.288], [1.777, 2.028, 9.0], [3.78, 10.468, 5.222], [8.209, 7.414, 12.366], [0.77, 3.218, 13.501], [1.38, 10.067, 9.804], [5.792, 5.663, 20.768], [7.046, 2.161, 22.349], [8.798, 7.432, 17.391], [5.779, 2.222, 18.463], [8.515, 5.665, 20.954], [5.792, 2.162, 20.767], [5.754, 0.412, 22.724], [8.189, 4.072, 16.974], [5.753, 7.418, 22.724], [4.636, 0.342, 19.155], [1.765, 0.896, 18.178], [9.877, 7.362, 19.125], [0.5, 3.914, 22.716], [9.631, 7.413, 21.242], [1.973, 6.319, 17.828], [3.741, 7.974, 14.556], [0.965, 8.843, 14.445], [8.063, 0.678, 16.68], [6.018, 9.364, 18.688], [7.049, 9.16, 22.349], [4.412, 3.85, 19.053], [3.267, 2.164, 20.963], [5.795, 9.158, 20.766], [9.629, 3.913, 21.241], [0.5, 0.413, 22.716], [3.027, 3.312, 15.612], [8.516, 9.162, 20.955], [1.503, 3.767, 17.904], [9.761, 0.005, 15.704], [4.379, 7.416, 21.254], [1.535, 5.447, 14.831], [8.196, 7.412, 22.772], [2.941, 3.914, 22.776], [5.076, 7.488, 19.105], [5.753, 3.916, 22.724], [6.899, 4.009, 18.554], [8.194, 3.913, 22.768], [1.792, 9.162, 22.349], [9.88, 0.396, 19.078], [0.499, 7.413, 22.716], [7.868, 4.692, 15.147], [4.488, 5.794, 16.746], [8.284, 6.411, 14.125], [4.365, 1.618, 17.081], [0.229, 2.18, 18.56], [0.543, 5.657, 20.76], [7.091, 0.699, 18.546], [1.793, 5.661, 22.348], [7.048, 5.663, 22.349], [0.124, 8.602, 17.07], [2.685, 8.996, 18.161], [9.177, 7.82, 15.313], [9.63, 0.414, 21.243], [3.264, 9.166, 20.963], [2.94, 0.414, 22.778], [3.265, 5.665, 20.962], [0.539, 2.161, 20.761], [8.196, 0.412, 22.771], [4.381, 0.414, 21.255], [7.736, 9.138, 17.457], [2.577, 4.995, 16.413], [0.929, 9.466, 18.69], [5.059, 7.562, 15.837], [4.381, 3.916, 21.252], [9.71, 3.867, 19.161], [5.539, 5.585, 18.592], [9.452, 2.329, 16.918], [0.542, 9.159, 20.761], [8.513, 2.162, 20.955], [1.794, 2.163, 22.348], [2.939, 7.414, 22.777], [0.478, 5.507, 18.669], [6.886, 2.409, 16.632], [2.828, 0.138, 15.507], [9.676, 5.558, 17.107], [7.12, 6.352, 17.542], [6.548, 7.205, 14.708], [2.662, 9.346, 14.136], [10.203, 7.126, 11.843], [5.09, 9.302, 16.9], [10.431, 1.729, 15.134], [4.136, 1.016, 12.104], [5.59, 0.969, 10.969], [7.369, 0.649, 14.768], [3.735, 1.735, 15.257], [6.329, 2.406, 14.463], [3.012, 2.614, 18.177], [3.476, 10.433, 17.375]]}, "structure_after_r2SCAN": {"cell_angstrom": [10.5, 10.5, 28.0], "elements": "O O Si O O O O O O O Si O O O Si Si O O Si Si O O Si Si O O Si O Si Si O Si Si Si Si Si O Si Si O Si O Si O O O O O Si O O O O O O Si O O O O O O O Si O O Si O O O O O O Hf Hf Hf O O O Hf O O O O O Hf O O O Hf Hf Hf O O O Hf O O O O O Hf O O O O O O O Hf O O O O Hf O Hf O O Hf Hf O O O Hf O O O O O Hf O Hf Hf Hf Hf O Hf O O O Hf O Hf O O O O O Ga Li O Li Ga O O Ga Li Li Ga", "tags": "1010001011010010111101101000001110001111111110101111000010000010000101112211222121112211111212222121121221212212111112122111222222211112111222211111111111111111", "positions_angstrom": [[8.275, 8.71, 10.083], [10.096, 2.97, 6.145], [1.335, 9.853, 11.396], [10.276, 7.886, 8.269], [8.275, 9.634, 7.625], [0.673, 5.413, 7.387], [8.212, 4.71, 10.499], [6.567, 9.819, 5.48], [1.214, 6.324, 9.845], [0.833, 0.796, 11.974], [7.968, 6.648, 6.494], [4.654, 1.424, 13.652], [10.433, 0.871, 7.69], [6.603, 4.826, 8.486], [7.92, 0.765, 13.204], [10.237, 1.318, 6.135], [9.912, 5.454, 13.136], [9.385, 1.468, 13.375], [10.251, 8.788, 15.324], [2.405, 5.607, 10.721], [8.426, 7.992, 5.639], [3.151, 2.197, 11.197], [6.535, 2.124, 10.978], [3.906, 7.888, 8.044], [3.587, 6.632, 11.203], [9.047, 0.356, 5.511], [1.273, 0.52, 8.521], [5.052, 3.951, 6.665], [8.095, 9.594, 6.012], [8.754, 8.41, 8.577], [5.887, 3.63, 10.84], [4.921, 7.441, 10.732], [3.06, 2.74, 9.702], [2.573, 0.771, 5.981], [4.541, 2.48, 7.116], [5.128, 10.182, 6.146], [2.881, 9.881, 12.203], [0.026, 2.097, 12.376], [7.528, 8.585, 11.534], [7.944, 9.951, 12.306], [6.636, 4.872, 10.088], [5.878, 8.478, 11.571], [0.849, 4.772, 13.37], [2.913, 4.373, 9.804], [1.764, 5.103, 12.096], [2.347, 10.496, 7.417], [7.121, 2.026, 12.528], [4.578, 6.407, 7.896], [8.959, 3.346, 9.982], [10.063, 2.929, 11.085], [6.014, 6.27, 10.51], [7.832, 2.157, 9.964], [7.896, 7.128, 8.063], [5.435, 1.147, 6.827], [3.135, 2.264, 6.32], [9.962, 4.317, 7.108], [0.588, 8.553, 11.753], [4.354, 2.448, 8.722], [2.32, 7.533, 7.806], [6.473, 6.124, 6.137], [8.878, 5.3, 6.384], [1.109, 0.936, 5.3], [4.34, 8.362, 9.525], [0.96, 6.769, 8.281], [9.624, 3.639, 8.554], [4.681, 8.892, 7.031], [5.628, 5.337, 7.288], [1.771, 2.017, 9.006], [3.78, 10.468, 5.222], [8.181, 7.298, 12.253], [0.739, 3.114, 13.435], [1.342, 10.031, 9.767], [5.669, 5.468, 20.572], [6.924, 1.966, 22.154], [8.674, 7.24, 17.199], [5.673, 2.036, 18.28], [8.392, 5.47, 20.759], [5.67, 1.967, 20.572], [5.632, 0.217, 22.528], [8.097, 3.87, 16.812], [5.63, 7.223, 22.528], [4.51, 0.145, 18.965], [1.657, 0.714, 17.975], [9.745, 7.177, 18.94], [0.377, 3.719, 22.52], [9.508, 7.219, 21.047], [1.877, 6.134, 17.712], [3.691, 7.786, 14.355], [0.933, 8.564, 14.346], [7.998, 0.481, 16.551], [5.89, 9.173, 18.494], [6.926, 8.965, 22.154], [4.281, 3.655, 18.846], [3.144, 1.969, 20.768], [5.672, 8.964, 20.57], [9.507, 3.718, 21.046], [0.378, 0.218, 22.521], [2.864, 3.106, 15.527], [8.394, 8.968, 20.76], [1.382, 3.592, 17.754], [9.667, -0.222, 15.516], [4.256, 7.221, 21.058], [1.47, 5.35, 14.737], [8.073, 7.217, 22.577], [2.819, 3.719, 22.58], [4.932, 7.295, 18.923], [5.631, 3.721, 22.529], [6.779, 3.834, 18.377], [8.071, 3.719, 22.572], [1.669, 8.967, 22.154], [9.761, 0.206, 18.87], [0.377, 7.218, 22.521], [7.761, 4.485, 14.99], [4.397, 5.602, 16.547], [8.199, 6.198, 13.94], [4.284, 1.412, 16.886], [0.143, 1.998, 18.38], [0.42, 5.463, 20.564], [6.968, 0.501, 18.389], [1.67, 5.466, 22.152], [6.926, 5.469, 22.153], [0.008, 8.388, 16.898], [2.557, 8.821, 17.97], [9.075, 7.607, 15.133], [9.507, 0.219, 21.048], [3.142, 8.971, 20.768], [2.818, 0.219, 22.583], [3.142, 5.47, 20.766], [0.417, 1.966, 20.566], [8.073, 0.217, 22.575], [4.258, 0.219, 21.059], [7.62, 8.948, 17.285], [2.494, 4.828, 16.292], [0.801, 9.264, 18.498], [4.989, 7.369, 15.641], [4.258, 3.721, 21.057], [9.572, 3.67, 18.966], [5.416, 5.4, 18.398], [9.381, 2.127, 16.738], [0.419, 8.964, 20.566], [8.39, 1.968, 20.76], [1.671, 1.968, 22.152], [2.816, 7.219, 22.581], [0.35, 5.319, 18.482], [6.809, 2.216, 16.499], [2.715, -0.036, 15.318], [9.563, 5.378, 16.923], [6.988, 6.189, 17.37], [6.481, 7.009, 14.528], [2.589, 9.15, 13.973], [10.161, 7.028, 11.726], [4.973, 9.108, 16.705], [10.404, 1.517, 15.049], [4.107, 0.896, 11.984], [5.558, 0.874, 10.852], [7.284, 0.514, 14.659], [3.62, 1.566, 15.091], [6.242, 2.271, 14.378], [2.901, 2.43, 17.885], [3.36, 10.243, 17.178]]}, "run_times": ["melt and quench of 2 cells with the learned potential PET-MAD, 64 runs (160 atoms): 3,092 to 6,317 s each on 4 vCPUs (AMD EPYC, Intel Xeon).", "r²SCAN relaxation, 128 runs (160 atoms): 94 to 675 s each on 16 vCPUs (AMD EPYC, Intel Xeon).", "HSE06 single point, 4 runs (160 atoms): 408 to 799 s each on 16 vCPUs (AMD EPYC, Intel Xeon)."]}